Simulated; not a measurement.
{"formula": "K2TiH2F8", "space_group": "P2_1/c", "property": "electric field gradients and quadrupole couplings", "method": {"name": "r²SCAN", "program": "dft", "known_error": "In our tests on 74 crystals, 83 quadrupole couplings of various elements lay typically 10% from the measured ones, and within 25% four times in five, though small ones can be far off."}, "notes": ["The gradients are for atoms at rest. Vzz is the tensor's principal value of largest size. A coupling is the size of eQVzz/h, for the isotope's tabulated quadrupole moment Q (Stone, IAEA, INDC(NDS)-0833, 2021). A site's number counts its element's sites in the structure's order.", "Our tests had no ²H.", "The remaining notes are on the crystal's structure and ground state.", "The gap of a halide in r²SCAN is typically 25 to 35% too narrow, by our tests."], "values": {"sites": {"K": {"Vzz_1e21_V_per_m2": -1.23, "asymmetry": 0.23, "isotope": "39K", "quadrupole_coupling_size_MHz": 1.8, "highest_NQR_line_MHz": 0.907}, "Ti": {"Vzz_1e21_V_per_m2": 4.57, "asymmetry": 0.13, "Vzz_axis": "towards a neighbouring F", "isotope": "49Ti", "quadrupole_coupling_size_MHz": 27.3, "highest_NQR_line_MHz": 5.84}, "H": {"Vzz_1e21_V_per_m2": 3.04, "asymmetry": 0.01, "isotope": "2H", "quadrupole_coupling_size_MHz": 0.21, "highest_NQR_line_MHz": 0.158}, "F1": {"Vzz_1e21_V_per_m2": 4.76, "asymmetry": 0.78}, "F2": {"Vzz_1e21_V_per_m2": 3.96, "asymmetry": 0.61}, "F3": {"Vzz_1e21_V_per_m2": 4.0, "asymmetry": 0.65}, "F4": {"Vzz_1e21_V_per_m2": 20.2, "asymmetry": 0.02}}}, "structure": {"cell": {"a": 5.313, "b": 7.976, "c": 8.53, "beta": 92.21}, "sites": [["K", "4e", 0.4299, 0.188, 0.7121], ["Ti", "2a", 0, 0, 0], ["H", "4e", 0.1357, 0.6597, 0.0522], ["F", "4e", 0.0914, 0.2292, 0.9646], ["F", "4e", 0.1776, 0.0036, 0.1918], ["F", "4e", 0.2864, 0.5695, 0.4021], ["F", "4e", 0.2964, 0.6035, 0.0592]], "relaxed_in": "r²SCAN", "starting_structure": "a guess, made by putting other elements into another crystal's structure, and relaxing or resizing it with learned potentials"}, "ground_state": {"method": "r²SCAN", "program": "dft", "energy_above_hull_meV_per_atom": 1, "magnetic_order": "none"}, "notes_on_the_results": {"notes": ["Among the atoms of Ti, Vzz lies along 2 different directions."]}, "run_times": {"this_property": ["r²SCAN single point with electric field gradients (26 atoms, 112 k-points): 11 s on 16 vCPUs (Intel Xeon)."]}}